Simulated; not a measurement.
{"formula": "BaTb2O4", "space_group": "Pnma", "property": "elastic stiffness", "method": {"name": "r²SCAN, from the stresses under strains of about 1% with the atoms relaxed, at 0 K", "program": "our DFT code", "known_error": "In our tests of r²SCAN on semiconductors and insulators without moments, the bulk modulus was typically 6% from the measured one (167 crystals), and the shear modulus 4%, mostly too high (57)."}, "notes": ["The constants are the independent ones, in Voigt's notation, with x along a and y in the plane of a and b.", "The first three moduli are a polycrystal's, as Hill's means of Reuss's and Voigt's bounds, and they give the sound speeds and the Debye temperature. The hydrostatic bulk modulus is a single crystal's, in the limit of zero pressure. The minimum conductivity is Cahill's estimate of what vibrations alone would carry in the same solid fully disordered, at high temperature, and isn't the crystal's.", "An elastically stable crystal can still have unstable vibrations.", "With 4f held in the core, any softening from those electrons' order or their response to a strain is left out. In our tests on 19 such crystals of trivalent lanthanides, eight of them elements, the bulk modulus was typically 4% from the measured one.", "The remaining notes are on the crystal's structure and ground state.", "Tb is calculated as trivalent, with its 4f electrons held in the core, so their moment and levels are left out. Its PAW file is pslibrary's, regenerated with an added f projector that was set by agreement with VASP.", "Tb's filled 4f level can really lie above the anions' bands, and narrow the gap greatly.", "The gap in r²SCAN is usually too narrow, unless a real 4f level lies inside it."], "caution": "The crystal's structure or ground state is in some doubt; see the notes after the results.", "values": {"bulk_modulus_GPa": 124, "shear_modulus_GPa": 62.5, "young_modulus_GPa": 161, "poisson_ratio": 0.28, "elastically_stable": true, "elastic_constants_GPa": {"C11": 185, "C12": 73.4, "C13": 77.2, "C22": 262, "C23": 89.4, "C33": 204, "C44": 62.2, "C55": 59.8, "C66": 56.0}, "density_g_per_cm3": 7.81, "hydrostatic_bulk_modulus_GPa": 123, "bulk_modulus_bounds_GPa": [123, 126], "shear_modulus_bounds_GPa": [61.9, 63.0], "universal_anisotropy_index": 0.11, "bulk_over_shear_modulus": 1.99, "young_moduli_along_x_y_z_GPa": [149, 213, 157], "linear_compressibilities_along_x_y_z_per_TPa": [3.5, 1.9, 2.74], "longitudinal_sound_speed_km_per_s": 5.16, "transverse_sound_speed_km_per_s": 2.83, "mean_sound_speed_km_per_s": 3.15, "debye_temperature_K": 374, "minimum_lattice_thermal_conductivity_W_per_m_K": 0.96}, "structure": {"cell": {"a": 10.44, "b": 3.476, "c": 12.169}, "sites": [["Ba", "4c", 0.2473, 0.25, 0.1487], ["Tb", "4c", 0.0749, 0.25, 0.3889], ["Tb", "4c", 0.0775, 0.25, 0.8904], ["O", "4c", 0.0706, 0.25, 0.5747], ["O", "4c", 0.29, 0.25, 0.8391], ["O", "4c", 0.3831, 0.25, 0.5183], ["O", "4c", 0.482, 0.25, 0.2827]], "relaxed_in": "r²SCAN", "starting_structure": "a calculated one from the Materials Project"}, "ground_state": {"method": "r²SCAN", "program": "our DFT code", "energy_above_hull_meV_per_atom": 0, "magnetic_order_without_4f_moments": "none"}, "notes_on_the_results": {"notes": ["The remaining notes are on the crystal's structure and ground state.", "Learned potentials relaxed some other structures of this formula and put them higher, and DFT didn't calculate them, so one may still be lower."]}, "run_times": {"this_property": ["Our DFT code, r²SCAN relaxation in a fixed cell for the elastic constants, 3 runs (28 atoms, 60 k-points, 5 steps): 19 to 44 s each on 16 vCPUs (AMD EPYC), summing to 95 s.", "Our DFT code, r²SCAN relaxation in a fixed cell for the elastic constants, 2 runs (28 atoms, 60 k-points): 55 s (3 steps) and 95 s (5 steps) on 4 vCPUs (Intel Xeon 6975P-C).", "Our DFT code, r²SCAN relaxation in a fixed cell for the elastic constants, 2 runs (28 atoms, 60 k-points, 5 steps): 4 s each on one H100 GPU.", "Together these used 35 vCPU-minutes and 8 s of an H100."]}}